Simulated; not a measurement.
{"formula": "Cr2ZrTe4", "space_group": "C2/m", "property": "magnetic moments under pressure", "method": {"name": "r²SCAN+rVV10, from cells of slightly less and more volume with the shape and atoms relaxed, at 0 K", "program": "dft", "known_error": "In our tests of r²SCAN on three strongly magnetic metals, the net moment's fall with pressure was within 12% of the measured one in two of them, but three times too small in YFe₂, and in 29 crystals whose d ln m/d ln V was 1 or more, another meta-GGA found no magnetic order in half, and typically differed by a factor of two in the rest."}, "notes": ["The values leave out spin–orbit coupling.", "The remaining notes are on the crystal's structure and ground state.", "r²SCAN+rVV10 can give a metal moments that are too large, or that the real one lacks, and can choose the wrong order.", "r²SCAN puts the magnetic metals Cr, Fe and Co too low in energy beside many of their compounds, so this crystal's energy above the hull may be too high."], "values": {"log_moment_slope_with_log_volume": 0.67, "hydrostatic_bulk_modulus_GPa": 54.4}, "structure": {"cell": {"a": 14.764, "b": 3.978, "c": 7.104, "beta": 118.1}, "sites": [["Cr", "4i", 0.257, 0, 0.2767], ["Zr", "2a", 0, 0, 0], ["Te", "4i", 0.1261, 0, 0.4567], ["Te", "4i", 0.3641, 0, 0.0338]], "relaxed_in": "r²SCAN+rVV10", "starting_structure": "a calculated one from the Alexandria database"}, "ground_state": {"method": "r²SCAN+rVV10", "program": "dft", "energy_above_hull_meV_per_atom": 35, "magnetic_order": "ferromagnetic"}, "notes_on_the_results": {"notes": ["With 2% less and more volume (steps of 0.02 in ln V), and the shape and atoms relaxed, in the same magnetic order, the pressure changes by +1.14 and −1.04 GPa, which is a bulk modulus of 54.4 GPa. Each 1% of volume changes a by 0.33%, b by 0.34% and c by 0.37%, and the angles too.", "The integral of the spin density's size, which is 1.32 μB per atom, changes by −1.29% when squeezed and by +1.38% when stretched, so d ln m/d ln V is 0.67. The net moment changes by −0.071 and +0.076 μB per formula unit."]}, "run_times": {"this_property": ["r²SCAN+rVV10 relaxation in a fixed cell, 9 runs (7 atoms, 512 k-points, spin-polarised): from 25 s (3 steps) to 96 s (5 steps) on 16 vCPUs, summing to 8.7 min."]}}